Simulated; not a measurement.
{"formula": "Rb5KTe3", "space_group": "C2/c", "property": "electric field gradients and quadrupole couplings", "method": {"name": "r²SCAN+rVV10", "program": "dft", "known_error": "In our tests on 74 crystals, 83 quadrupole couplings of various elements lay typically 10% from the measured ones, and within 25% four times in five, though small ones can be far off."}, "notes": ["The gradients are for atoms at rest. Vzz is the tensor's principal value of largest size. A coupling is the size of eQVzz/h, for the isotope's tabulated quadrupole moment Q (Stone, IAEA, INDC(NDS)-0833, 2021). A site's number counts its element's sites in the structure's order.", "Spin–orbit coupling is left out, which can move the gradients at and beside Te. In our tests it moved some heavy elements' by next to nothing, and Bi's in Bi₂Se₃ by over half.", "The remaining notes are on the crystal's structure and ground state.", "The gap in r²SCAN+rVV10 is typically 20 to 30% too narrow, by our tests.", "With spin–orbit coupling a gap in r²SCAN+rVV10 is usually too narrow, so it needn't be nearer the real one than the gap without."], "structure": {"cell": {"a": 18.83, "b": 8.419, "c": 11.905, "beta": 108.42}, "sites": [["Rb", "4e", 0, 0.2525, 0.25], ["Rb", "8f", 0.1662, 0.2512, 0.0846], ["Rb", "8f", 0.1673, 0.2473, 0.5822], ["K", "4e", 0, 0.7542, 0.25], ["Te", "4a", 0, 0, 0], ["Te", "8f", 0.164, 0.493, 0.8319]], "relaxed_in": "r²SCAN+rVV10", "starting_structure": "a calculated one from the Alexandria database"}, "values": {"sites": {"Rb1": {"Vzz_1e21_V_per_m2": -0.58, "asymmetry": 0.06, "isotope": "87Rb", "quadrupole_coupling_size_MHz": 1.86, "highest_NQR_line_MHz": 0.933}, "Rb2": {"Vzz_1e21_V_per_m2": 0.24, "asymmetry": 0.64, "isotope": "87Rb", "quadrupole_coupling_size_MHz": 0.768, "highest_NQR_line_MHz": 0.409}, "Rb3": {"Vzz_1e21_V_per_m2": 0.089, "asymmetry": 0.37, "isotope": "87Rb", "quadrupole_coupling_size_MHz": 0.288, "highest_NQR_line_MHz": 0.147}, "K": {"Vzz_1e21_V_per_m2": -0.087, "asymmetry": 0.04, "Vzz_axis": "at 35° to its shortest bond (to Te)", "isotope": "39K", "quadrupole_coupling_size_MHz": 0.126, "highest_NQR_line_MHz": 0.063}, "Te1": {"Vzz_1e21_V_per_m2": 3.55, "asymmetry": 0.14}, "Te2": {"Vzz_1e21_V_per_m2": 2.15, "asymmetry": 0.34}}}, "ground_state": {"method": "r²SCAN+rVV10", "program": "dft", "energy_above_hull_meV_per_atom": 18, "magnetic_order": "none"}, "run_times": {"this_property": ["r²SCAN+rVV10 single point with electric field gradients (18 atoms, 50 k-points): 28 s on 16 vCPUs (Intel Xeon)."]}}